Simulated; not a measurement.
{"formula": "Li4MgCd3", "space_group": "P-4m2", "property": "relaxed structure and formation energy", "method": {"name": "r²SCAN", "program": "dft", "known_error": "On alloys and other crystals with few anions or none in our tests, it missed measured formation enthalpies by 0.05 eV per atom and volumes by 1.5% on average. Its competing phases and elements may have used any of our builds. Put on one zero, their energies agreed within 0.13 meV per atom in nine of ten, but about one magnetic run in fifty ended in another state."}, "notes": ["A learned potential took the relaxation's first steps, and DFT finished it. No distortion of lower symmetry was looked for, except any that an order of spins or orbitals brings, so the crystal may be unstable against one.", "The hull is built from a list of measured and predicted phases of these elements, in the same method. Most of those were relaxed by a learned potential and then loosely by DFT, which in a few left the potential's cell as it was.", "The states at the Fermi level are averaged over about 0.1 eV.", "A label such as Li1 counts that element's sites, in the structure's order.", "The formation energy is relative to bcc Li, hcp Mg and hcp Cd."], "caution": "Some of these results are doubtful; see the notes after them.", "values": {"formation_energy_eV_per_atom": -0.221, "energy_above_hull_meV_per_atom": 2, "cohesive_energy_eV_per_atom": 1.62, "band_gap_eV": 0.0, "states_at_fermi_level_per_eV_per_atom": 0.34, "unenhanced_sommerfeld_coefficient_mJ_per_K2_per_mol_of_atoms": 0.81, "density_g_per_cm3": 4.28, "volume_Å3_per_atom": 18.89, "magnetic_order": "none", "dimensions_of_bonding": 3, "is_polar": false, "nearest_neighbours_Å": {"Li–Cd": 2.86, "Li–Li": 2.86, "Mg–Cd": 2.91}, "neighbours": {"Li1": "6 Cd (4 at 2.91 and 2 at 3.36 Å), 4 Li at 2.96 Å and 4 Mg at 3.35 Å", "Li2": "4 Li at 2.86 Å, 8 Cd (4 at 2.90 and 4 at 3.35 Å) and 2 Mg at 3.36 Å", "Li3": "4 Li (2 at 2.86 and 2 at 2.96 Å), 8 Cd (2 at 2.86 and 6 at 3.26 to 3.45 Å) and 2 Mg at 2.96 Å", "Mg": "4 Cd at 2.91 Å and 10 Li (4 at 2.96, 4 at 3.35 and 2 at 3.36 Å)", "Cd1": "10 Li (4 at 2.86, 4 at 3.35 and 2 at 3.36 Å) and 4 Cd at 2.90 Å", "Cd2": "10 Li (4 at 2.90 to 2.91 and 6 at 3.26 to 3.45 Å), 2 Cd at 2.90 Å and 2 Mg at 2.91 Å"}, "lowest_mixture_of_other_formulas": [{"formula": "Li5Cd4", "space_group": "P-3m1", "share_of_atoms": 0.643, "formation_energy_eV_per_atom": -0.244, "structure_is_from": "Alexandria"}, {"formula": "Li3Mg3Cd2", "space_group": "R3m", "share_of_atoms": 0.286, "formation_energy_eV_per_atom": -0.185, "structure_is_by_analogy": true}, {"formula": "Li2MgCd", "space_group": "F-43m", "share_of_atoms": 0.071, "formation_energy_eV_per_atom": -0.183, "structure_is_from": "the Materials Project"}], "energy_above_that_mixture_meV_per_atom": 2}, "structure": {"cell": {"a": 4.743, "c": 6.717}, "sites": [["Li", "1a", 0, 0, 0], ["Li", "1c", 0.5, 0.5, 0.5], ["Li", "2g", 0, 0.5, 0.2626], ["Mg", "1b", 0.5, 0.5, 0], ["Cd", "1d", 0, 0, 0.5], ["Cd", "2g", 0, 0.5, 0.7485]], "relaxed_in": "r²SCAN", "before_relaxation": {"source": "a guess, made by putting other elements into another crystal's structure, and relaxing or resizing it with learned potentials", "space_group": "P-4m2", "cell": {"a": 4.732, "c": 6.722}, "sites": [["Li", "1a", 0, 0, 0], ["Li", "1c", 0.5, 0.5, 0.5], ["Li", "2g", 0, 0.5, 0.2644], ["Mg", "1b", 0.5, 0.5, 0], ["Cd", "1d", 0, 0, 0.5], ["Cd", "2g", 0, 0.5, 0.7494]]}}, "notes_on_the_results": {"notes": ["Learned potentials relaxed some other structures of this formula and put them higher, and DFT didn't calculate them, so one may still be lower. The nearest is in space group P4/mmm, and is estimated to lie about 15 meV per atom higher.", "The relaxed crystal is itself among the listed phases, one built by analogy with a form of Li₄Cd₃Al.", "No lower state came from starting with parallel spins."]}, "run_times": {"relaxation_and_ground_state": ["The learned potential PET-MAD, first guess at the structure, which DFT may not use (8 atoms): 11 s on 4 vCPUs (Intel Xeon).", "r²SCAN single point, 5 runs (8 atoms): from 11 s (216 k-points, light settings) to 24 s (576 k-points) on 4 vCPUs (Intel Xeon), summing to 95 s.", "r²SCAN relaxation (8 atoms, 256 k-points, 4 steps): 16 s on 4 vCPUs (Intel Xeon).", "r²SCAN single point with band energies (8 atoms, 294 k-points, bands at 157 k-points): 26 s on 4 vCPUs (Intel Xeon).", "Together these used 9.9 vCPU-minutes."]}}